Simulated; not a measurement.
{"formula": "Tl2CdMnF6", "space_group": "Fm-3m", "property": "Bader charges", "method": {"name": "r²SCAN+U (U = 1.7 eV on Mn), with Bader's analysis of the density", "program": "our DFT code", "known_error": "In our tests on over 100 crystals, our DFT code's and VASP's mean charges of an element differed by 0.01 e in the median, and by about 0.3 e at most, in perchlorates, where our DFT code's match a calculation with all the electrons."}, "notes": ["A Bader charge is not an oxidation state: in a salt it's usually smaller, and in an alloy it also counts how the atoms share the space.", "Our own script averages the atoms' charges, and gives any maximum of the density on a bond between two like atoms of a non-metal or metalloid to those atoms.", "The values leave out spin–orbit coupling.", "The remaining notes are on the crystal's structure and ground state.", "In our tests on five chlorides and bromides, the gap in r²SCAN with a U was up to 1.5 eV too narrow. We have tested no fluoride, whose gap may be several eV too narrow.", "With spin–orbit coupling a gap in r²SCAN+U is usually too narrow, so it needn't be nearer the real one than the gap without.", "r²SCAN+U can choose the wrong magnetic order, or give one to a crystal that really has none."], "values": {"mean_charges_e": {"Tl": 0.88, "Cd": 1.48, "Mn": 1.66, "F": -0.82}, "mean_basin_volumes_Å3": {"Tl": 27.1, "Cd": 13.6, "Mn": 9.5, "F": 14.0}}, "structure": {"cell": {"a": 8.646}, "sites": [["Tl", "8c", 0.25, 0.25, 0.25], ["Cd", "4a", 0, 0, 0], ["Mn", "4b", 0.5, 0.5, 0.5], ["F", "24e", 0.2567, 0, 0]], "relaxed_in": "r²SCAN+U (U = 1.7 eV on Mn)", "starting_structure": "a calculated one from the Alexandria database"}, "ground_state": {"method": "r²SCAN+U", "program": "our DFT code", "energy_above_hull_meV_per_atom": 0, "magnetic_order": "antiferromagnetic"}, "run_times": {"this_property": ["Our DFT code, r²SCAN+U single point with Bader charges (20 atoms, 108 k-points, spin-polarised): 71 s on 4 vCPUs (Intel Xeon)."]}}